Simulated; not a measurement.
{"formula": "Ti3V3Ga2", "space_group": "Pmm2", "property": "magnetic ground state among collinear orders", "method": {"name": "r²SCAN", "program": "dft", "known_error": "On metals of V to Ni other than oxides and halides in our tests, it told rightly whether a magnet has a net moment or is an antiferromagnet in 82 of 96, made strong magnets' net moments 14% too large on average, and gave moments to 13 of 22 that have no magnetic order. Its competing phases and elements may have used any of our builds. Put on one zero, their energies agreed within 0.13 meV per atom in nine of ten, but about one magnetic run in fifty ended in another state."}, "notes": ["The moments are spins alone, and a site's is that within a sphere whose radius is about 0.4 of its atom's shortest bond.", "A label such as Ti2 counts that element's sites, in the structure's order.", "Plain r²SCAN's moments in the antiferromagnetic metals that we tested were about right where the measured ones are large, but 1 to 2 μB too high where those are about 2 μB or less. Plain r²SCAN also gives moments, small or large, to many metals that have no magnetic order.", "r²SCAN's large moments on V made several metals' volumes over 5% too large in our tests."], "caution": "Some of these results are doubtful; see the notes after them.", "structure": {"cell": {"a": 4.938, "b": 4.961, "c": 4.957}, "sites": [["Ti", "1a", 0, 0, 0], ["Ti", "2h", 0.5, 0.2493, 0.2594], ["V", "1a", 0, 0, 0.4993], ["V", "2f", 0.2507, 0.5, 0.7531], ["Ga", "1b", 0, 0.5, 0.258], ["Ga", "1c", 0.5, 0, 0.7536]], "relaxed_in": "r²SCAN", "starting_structure": "a calculated one from the Open Quantum Materials Database"}, "values": {"magnetic_order": "antiferromagnetic", "kind_of_order_is_decided_in_this_method": true, "net_moment_μB_per_formula_unit": 0.0, "site_moments_μB": {"Ti2": [0.34, -0.34], "V1": [1.39, -1.39], "V2": [1.57, -1.57]}, "list_of_orders": [{"order": "the ground state's order (spins opposed in all of the V2–V2 pairs at 2.42 Å, all of the Ti2–Ti2 pairs at 2.43 Å and none at 2.49 Å)", "energy_meV_per_magnetic_atom": -71}, {"order": "spins opposed in all of the V2–V2 pairs at 2.42 Å and none of the Ti1–V1 pairs at 2.44 Å (0.6 μB on only 1/3 of the Ti)", "energy_meV_per_magnetic_atom": -63}, {"order": "spins opposed in all of the V2–V2 pairs at 2.42 Å and all of the Ti1–V1 pairs at 2.44 Å (0.2 μB on only 1/3 of the Ti)", "energy_meV_per_magnetic_atom": -52}, {"order": "parallel spins (1.0 μB on V)", "energy_meV_per_magnetic_atom": 0}]}, "ground_state": {"method": "r²SCAN", "program": "dft", "energy_above_hull_meV_per_atom": 47}, "notes_on_the_results": {"notes": ["By their coarse meshes of k-points, the list's energies can be several meV off.", "Spins are opposed in all of the V2–V2 pairs at 2.47 Å and in half of the V1–V2 pairs at 3.04 Å.", "This is the lowest state found from 19 collinear starts. The list's distances and energies, per V, are from rougher runs with fewer k-points, on the structure relaxed from parallel spins. With the two compared states relaxed and with the full k-points, this state lies 86 meV per V below parallel spins. The list leaves out further states, from −37 up.", "In its magnetic order, a distortion strains the crystal by up to 1.0% and shifts atoms by up to 0.03 Å, which is averaged out in the structure that is given."]}}